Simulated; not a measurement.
{"formula": "Ca2Ir2ZnGe3", "space_group": "Cm", "property": "electric field gradients and quadrupole couplings", "method": {"name": "r²SCAN", "program": "dft", "known_error": "These runs use's own PAW data, which differ from the ground state's."}, "notes": ["The gradients are for atoms at rest. Vzz is the tensor's principal value of largest size. A coupling is the size of eQVzz/h, for the isotope's tabulated quadrupole moment Q (Stone, IAEA, INDC(NDS)-0833, 2021). A site's number counts its element's sites in the structure's order.", "Spin–orbit coupling is left out, which can move the gradients at and beside Ir. In our tests it moved some heavy elements' by next to nothing, and Bi's in Bi₂Se₃ by over half."], "caution": "Some of these results are doubtful; see the notes after them.", "structure": {"cell": {"a": 10.528, "b": 4.149, "c": 6.93, "beta": 90.76}, "sites": [["Ca", "2a", 0, 0, 0], ["Ca", "2a", 0.1368, 0, 0.5028], ["Ir", "2a", 0.2774, 0, 0.9947], ["Ir", "2a", 0.8582, 0, 0.5193], ["Zn", "2a", 0.417, 0, 0.3056], ["Ge", "2a", 0.4177, 0, 0.6953], ["Ge", "2a", 0.7152, 0, 0.8103], ["Ge", "2a", 0.7326, 0, 0.2075]], "relaxed_in": "r²SCAN", "starting_structure": "a calculated one from the Open Quantum Materials Database"}, "values": {"sites": {"Ca1": {"Vzz_1e21_V_per_m2": -3.12, "asymmetry": 0.85, "isotope": "43Ca", "quadrupole_coupling_size_MHz": 3.07, "highest_NQR_line_MHz": 0.608}, "Ca2": {"Vzz_1e21_V_per_m2": -3.51, "asymmetry": 0.71, "isotope": "43Ca", "quadrupole_coupling_size_MHz": 3.47, "highest_NQR_line_MHz": 0.704}, "Ir1": {"Vzz_1e21_V_per_m2": -14.2, "asymmetry": 0.55, "Vzz_axis": "along b", "isotope": "191Ir", "quadrupole_coupling_size_MHz": 281, "highest_NQR_line_MHz": 147}, "Ir2": {"Vzz_1e21_V_per_m2": 9.23, "asymmetry": 0.77, "Vzz_axis": "at 87° to its shortest bond (to Ge)", "isotope": "191Ir", "quadrupole_coupling_size_MHz": 182, "highest_NQR_line_MHz": 99.6}, "Zn": {"Vzz_1e21_V_per_m2": 6.44, "asymmetry": 0.32, "isotope": "67Zn", "quadrupole_coupling_size_MHz": 19.0, "highest_NQR_line_MHz": 5.59}, "Ge1": {"Vzz_1e21_V_per_m2": 11.9, "asymmetry": 0.31, "isotope": "73Ge", "quadrupole_coupling_size_MHz": 56.6, "highest_NQR_line_MHz": 9.36}, "Ge2": {"Vzz_1e21_V_per_m2": 9.83, "asymmetry": 0.87, "isotope": "73Ge", "quadrupole_coupling_size_MHz": 46.6, "highest_NQR_line_MHz": 7.26}, "Ge3": {"Vzz_1e21_V_per_m2": 8.02, "asymmetry": 0.34, "isotope": "73Ge", "quadrupole_coupling_size_MHz": 38.0, "highest_NQR_line_MHz": 6.27}}}, "ground_state": {"method": "r²SCAN", "program": "dft", "energy_above_hull_meV_per_atom": 109, "magnetic_order": "none"}, "notes_on_the_results": {"notes": ["By Löwdin's projections in the DFT code, Ir1's d orbitals hold 8.17 electrons, and dxy + dx²−y² − (dxz + dyz)/2 − dz² is +0.09, with z along the axis of Vzz; Ir2's d orbitals hold 8.24 electrons, and dxy + dx²−y² − (dxz + dyz)/2 − dz² is −0.05, with z along the axis of Vzz. These counts move charge from anions to cations, so they compare only between sites with like neighbours, and to about 0.03 electron. A positive imbalance makes Vzz more positive, but uneven p orbitals, which aren't counted, often outweigh it.", "The gradient at Ir1 and Ir2 is less sure than the known error says.", "At Ca1, Ca2, Zn, Ge1, Ge2 and Ge3, a coarser mesh of k-points may change the gradient by up to a quarter, or by 0.04 × 10²¹ V/m² where it is small.", "Where the asymmetry is near 1, Vzz's sign and axis say little."]}, "run_times": {"this_property": ["r²SCAN single point with electric field gradients (8 atoms, 2,560 k-points): 73 s on 16 vCPUs (Intel Xeon).", "r²SCAN single point with electric field gradients on a coarser k-mesh as a check (8 atoms, 1,296 k-points): 3.6 min on 4 vCPUs (Intel Xeon).", "r²SCAN single point (8 atoms, 576 k-points): 20 s on 16 vCPUs (AMD EPYC).", "Together these used 39 vCPU-minutes."]}}